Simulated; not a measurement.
{"fragment": "SiH3CH3", "formula": "SiCH6", "covered_by": "Si*, 12 in the cell, or 8.9 a nm²", "face": "Mo₃Si(110)", "about": "Part of a network of reactions for the thermal atomic layer deposition of Mo3Si on itself. The slab was cut from the crystal at rev-vdW-DF2's lattice (a = 4.891 Å), and is 6.7 Å thick, with its lowest 44% of atoms held and Si outermost. In rev-vdW-DF2 it had the lowest surface energy of 15 endings of 5 low-index faces that aren't polar, each in its smallest cell, at chemical potentials midway between those of the film's equilibria with its two neighbouring solids. In rev-vdW-DF2's tests of this slab with Cl, CO and an adatom, a finer k-mesh than the energies' moved an energy of adsorption by up to 0.008 eV (0.5%), a wider cell (where the site was the same) by 0.005 eV (0.3%), and more held layers by 0.05 eV (3.1%), where the percentages are of those energies' mean size.", "method": "Plane-wave PAW DFT in our DFT code. rev-vdW-DF2 made the structures and vibrations, from starts that learned potentials proposed, and r²SCAN+rVV10, optB88-vdW and RPBE are single points on those structures. optB88-vdW is close kin to rev-vdW-DF2, so their agreement shows little. RPBE has no dispersion, so it binds large fragments too weakly, to the slab and to each other. A star marks what is adsorbed. Energies are electronic, with no zero-point energy unless they say so. PET-MAD ran with D3 dispersion. The slab is Mo48Si24, with its lowest 32 atoms held, in a cell of 1.35 nm² by 25 Å, with a dipole correction. Its k-mesh is 2×2 shifted for structures and 3×3 shifted for energies, which are extrapolated from a Gaussian smearing of 0.2 eV. Each energy had a search for lower electronic states. rev-vdW-DF2's also tested for a magnet, and the other methods have spin only where it found one. In a bond or a structure the slab's atoms are marked (s) and the layer's (l), and z is from the slab's highest atom under the layer alone. Atoms count as bonded within 1.22 times the sum of their covalent radii plus 0.1 Å, and hollows of different stacking aren't told apart. Wavenumbers are with the slab held still, so by the reduced mass the stretch of a bond to one of its atoms is too low, by up to about half where that atom is much the lighter. The layer is held still too, so the stretch of a heavy atom's bond to one of its light atoms can be several times too low. The layer serves as the surface. Its atoms stay near their places in the lowest arrangement found in which all touch the slab, and none of the slab's moves by over about 1.8 Å. Each energy is taken against that layer alone. Whatever the equation names is added to the whole layer. Whether such a layer would form, or last at a process's temperature, isn't tested here.", "the_layer_alone_in_rev-vdW-DF2": {"copies_by_their_bonds": {"Si to 3 Mo and 2 Si": 6, "Si to 2 Mo and 2 Si": 4, "Si to 3 Mo and 1 Si": 2}, "contacts_of_bonding_length_between_copies": {"Si–Si": 9}}, "known_errors": ["Against 9 binding energies of H, O and small molecules on Ru, Rh and Ir, derived from measurements, the mean absolute error was 0.33 eV (29% of the mean size) in rev-vdW-DF2, 0.49 (43%) in r²SCAN+rVV10, 0.33 (29%) in optB88-vdW and 0.29 (25%) in RPBE. In rev-vdW-DF2, all of them were too strong. RPBE's error is mostly that of NH₃ and two alkanes, which it binds too weakly or not at all. In rev-vdW-DF2, 7 differences between them of over 0.2 eV (0.61 on average) were 25% off, and 100% had the right sign. So rev-vdW-DF2 missed our pass mark (0.2 eV and 25%, with differences under 50% off and 85% right in sign). Trends between faces are barely tested. No measured case had a halogen, a precursor or a large ligand, or was on Mo or a compound.", "That check is of clean faces. Among spectators only two values were checked, water's binding among O on Ru and CO's barrier to burning among O on Rh (with 0.44 of a layer, against the measured 0.5), and the mean absolute error was 0.18 eV (20% of the mean size) in rev-vdW-DF2, 0.33 (37%) in r²SCAN+rVV10, 0.18 (21%) in optB88-vdW and 0.27 (30%) in RPBE. These are too few for a pass.", "A lower arrangement may exist. A fragment that is no step's reactant has seldom had such a start.", "Of 161 random states and tops on covered faces, a search twice as long from another seed found one lower by over 0.1 eV for 29 (18%), by 1.12 eV at most, and only a higher one for 25. It found one for 1 of the 2 that had none.", "In 14 random cases with no spin in the narrower cells, VASP's r²SCAN+rVV10 gave the saddles' heights over their two ends within 0.008 eV of this program's on average (1.0% of their mean size), and 0.04 eV at worst."], "search": "The learned potential PET-MAD relaxed 40 starts, and then 16 changes to the lowest. The starts brought the free molecule down onto the layer, so a lower form may lie behind a barrier. Another learned potential relaxed the lowest again, with more starts. DFT relaxed 5 of the proposed structures.", "reaction": "SiH3CH3(g) → SiH3CH3*", "its_energy_eV": {"covered": {"rev-vdW-DF2": -0.38, "r²SCAN+rVV10": -0.36, "optB88-vdW": -0.47, "RPBE": 0.17, "range": "0.64 eV, 186% of their mean size (0.11 eV without RPBE)", "signs": "differ, but only by RPBE's"}, "clean": {"rev-vdW-DF2": -1.43, "r²SCAN+rVV10": -1.54, "optB88-vdW": -1.3, "RPBE": -0.75}}, "rise_from_the_clean_face_eV": {"rev-vdW-DF2": 1.04, "r²SCAN+rVV10": 1.18, "optB88-vdW": 0.83, "RPBE": 0.92, "range": "0.35 eV, 35% of their mean size (0.35 eV without RPBE)", "signs": "agree"}, "in_rev-vdW-DF2": {"bonded": "no bond to the slab", "bonded_on_the_clean_face": "Si to 2 Mo and 2 Si; H to 1 Mo (×2)", "bonds_to_the_slab_Å": "none, and the nearest contact is 3.06 Å", "own_bonds_Å": {"C1–H2": 1.1, "C1–H3": 1.1, "C1–H4": 1.1, "C1–Si5": 1.88, "Si5–H6": 1.5, "Si5–H7": 1.5, "Si5–H8": 1.49}, "bader_charge_e": -0.03, "bader_charges_e": {"C1": -0.72, "H2": 0.01, "H3": 0.02, "H4": 0.01, "Si5": 2.66, "H6": -0.67, "H7": -0.67, "H8": -0.66}, "work_function_eV": {"the_layer_alone": 4.97, "with_it": 4.93}, "wavenumbers_cm-1": "27 30 50 62 79 100 202 501 503 680 849 852 898 915 923 1238 1405 1406 2127 2132 2154 2938 3010 3018", "structure_Å": "C1 0.00 0.00 3.71; H2 0.80 0.59 4.19; H3 -0.04 -0.98 4.21; H4 0.28 -0.17 2.66; Si5 -1.65 0.88 3.83; H6 -1.58 2.24 3.19; H7 -2.72 0.11 3.12; H8 -2.06 1.06 5.25"}, "notes": ["SiH3CH3* is bound differently on the clean face (Si to 2 Mo and 2 Si; H to 1 Mo (×2)), so the two faces' values are of unlike states."], "run_times": ["a search for a fragment's layers with the learned potential PET-MAD (104 atoms): 2,033 s on 16 vCPUs (AMD EPYC).", "anneals by molecular dynamics, and relaxations with a learned potential, and not DFT (84 atoms): 94 s on one shared H100.", "relaxations with a learned potential, and not DFT, 2 runs (84 to 92 atoms): 1 to 16 s each on one shared H100.", "rev-vdW-DF2 relaxation of a slab in our DFT code, 9 runs (84 to 92 atoms): 54 to 655 s each on 16 vCPUs (AMD EPYC, Intel Xeon).", "rev-vdW-DF2 single point on a slab in our DFT code, with a search for lower electronic states, 4 runs (84 to 92 atoms): 22 to 727 s each on 16 vCPUs (AMD EPYC, Intel Xeon).", "a search for a fragment's poses with the learned potential PET-MAD (92 atoms): 220 s on 16 vCPUs (AMD EPYC).", "r²SCAN+rVV10 single point on a slab in our DFT code, with a search for lower electronic states, 2 runs (84 to 92 atoms): 179 to 233 s each on 16 vCPUs (AMD EPYC, Intel Xeon).", "optB88-vdW single point on a slab in our DFT code, with a search for lower electronic states, 2 runs (84 to 92 atoms): 70 to 90 s each on 16 vCPUs (Intel Xeon).", "RPBE single point on a slab in our DFT code, with a search for lower electronic states, 2 runs (84 to 92 atoms): 61 to 101 s each on 16 vCPUs (Intel Xeon).", "rev-vdW-DF2 force constants of an adsorbate by finite differences in our DFT code, 2 runs (92 atoms): 501 to 562 s each on 16 vCPUs (AMD EPYC, Intel Xeon)."]}